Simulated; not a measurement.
{"formula": "Co4Nb2O9", "space_group": "P-3c1", "property": "phonon spectrum", "method": {"name": "harmonic phonons by finite displacements in r²SCAN+U", "program": "The DFT code for the forces and phonopy 4.13 for the interpolation, with our own scripts for the force constants and sums", "known_error": "In our tests of r²SCAN on magnetic insulators, mostly with a U, the highest optical frequency at Γ, without any longitudinal shift, was typically 1% from the measured one and at worst 35% (17 crystals), and the entropy, which lacks the spins' part, up to 22% too low (4)."}, "notes": ["The force constants are from frozen waves at 4 distinct wavevectors, on a superlattice that is at least 10 Å across.", "The LO–TO splitting is from Born charges and ε∞ found by perturbation theory with PBEsol+U, on the crystal as relaxed in PBEsol+U, with a U of 3.32 eV on Co, so the longitudinal modes and the highest frequency are less sure than the rest.", "The sums over the modes are given whether or not the crystal survives to each temperature, and leave out anharmonicity, thermal expansion and the spins' part.", "An instability between the calculated wavevectors could be missed, as could a weak one to a uniform strain.", "The Debye temperature is that of a Debye spectrum with the same mean frequency, and can lie far from the usual one, which rests on the sound waves.", "The dispersion's lines are in the reciprocal axes of the conventional cell, and run from Γ up to the wave that doubles the primitive cell. A point with * is interpolated, which is least sure for the lowest branches, and can make a real mode imaginary. At ζ = 0 the longitudinal modes have their shift for that direction.", "The remaining notes are on the crystal's structure and ground state.", "In our tests on oxides, the gap in r²SCAN with a U missed measured ones by 0.5 eV on average, and was about as often too wide as too narrow.", "r²SCAN+U can choose the wrong magnetic order, or give one to a crystal that really has none."], "values": {"has_imaginary_modes": false, "highest_frequency_cm-1": 780, "optical_frequencies_at_gamma_cm-1": [58, 58, 75, 75, 123, 126, 126, 126, 137, 140, 147, 147, 154, 167, 172, 180, 182, 182, 185, 185, 190, 190, 210, 210, 219, 229, 229, 241, 241, 243, 243, 248, 248, 252, 252, 254, 261, 261, 268, 268, 291, 302, 302, 302, 341, 341, 346, 346, 346, 353, 359, 364, 364, 365, 365, 373, 373, 380, 383, 408, 425, 425, 426, 426, 431, 439, 444, 557, 557, 558, 559, 559, 564, 564, 566, 566, 607, 608, 611, 611, 613, 613, 652, 719, 766, 776, 780], "frequencies_at_zone_boundary_cm-1": {"A": [31, 31, 31, 31, 77, 77, 102, 102, 102, 102, 129, 129, 146, 146, 164, 164, 164, 164, 175, 175, 191, 191, 191, 191, 206, 206, 220, 220, 220, 220, 238, 238, 238, 238, 252, 252, 252, 252, 264, 264, 264, 264, 297, 297, 319, 319, 319, 319, 349, 349, 358, 358, 358, 358, 364, 364, 370, 370, 370, 370, 381, 381, 421, 421, 426, 426, 426, 426, 456, 456, 558, 558, 558, 558, 565, 565, 565, 565, 608, 608, 612, 612, 612, 612, 652, 652, 764, 764, 778, 778], "M": [84, 84, 93, 104, 107, 109, 119, 119, 121, 123, 135, 137, 141, 143, 144, 147, 154, 167, 175, 176, 185, 187, 193, 197, 203, 208, 210, 212, 216, 220, 223, 231, 233, 237, 244, 245, 251, 251, 257, 258, 265, 278, 281, 295, 299, 300, 305, 308, 318, 325, 340, 340, 344, 350, 358, 365, 369, 372, 377, 388, 393, 393, 402, 417, 424, 438, 443, 443, 464, 468, 499, 505, 549, 552, 561, 568, 581, 594, 599, 611, 622, 627, 648, 648, 728, 728, 730, 747, 752, 753], "L": [88, 88, 98, 98, 111, 111, 115, 115, 119, 119, 136, 136, 144, 144, 145, 145, 161, 161, 177, 177, 182, 182, 196, 196, 207, 207, 209, 209, 219, 219, 228, 228, 237, 237, 244, 244, 248, 248, 260, 260, 275, 275, 285, 285, 295, 295, 309, 309, 319, 319, 342, 342, 354, 354, 356, 356, 371, 371, 384, 384, 393, 393, 406, 406, 433, 433, 443, 443, 467, 467, 501, 501, 551, 551, 563, 563, 588, 588, 605, 605, 624, 624, 648, 648, 728, 728, 739, 739, 753, 753]}, "dispersion_cm-1": {"(ζ, 0, 0)": {"ζ = 0": [0, 0, 0, 58, 60, 75, 75, 123, 126, 126, 126, 137, 140, 147, 148, 154, 167, 172, 180, 182, 182, 185, 187, 190, 190, 210, 210, 219, 229, 229, 241, 242, 243, 243, 248, 248, 252, 254, 261, 261, 267, 268, 275, 291, 302, 302, 302, 341, 346, 346, 346, 348, 353, 359, 364, 365, 365, 365, 373, 380, 383, 397, 408, 425, 425, 426, 431, 439, 444, 463, 557, 558, 558, 559, 559, 564, 564, 566, 607, 608, 611, 611, 613, 613, 652, 719, 721, 766, 776, 780], "ζ = 1/4*": [44, 62, 73, 88, 98, 99, 110, 117, 122, 127, 132, 138, 144, 152, 154, 159, 163, 164, 169, 175, 179, 185, 188, 194, 195, 205, 206, 211, 218, 222, 231, 231, 238, 238, 241, 250, 251, 253, 260, 268, 272, 280, 285, 291, 295, 298, 314, 317, 321, 325, 332, 349, 353, 354, 363, 364, 369, 371, 374, 385, 395, 402, 415, 415, 422, 428, 435, 437, 477, 480, 507, 510, 549, 550, 567, 572, 582, 585, 588, 600, 620, 625, 631, 634, 695, 724, 727, 756, 762, 773], "ζ = 1/2": [84, 84, 93, 104, 107, 109, 119, 119, 121, 123, 135, 137, 141, 143, 144, 147, 154, 167, 175, 176, 185, 187, 193, 197, 203, 208, 210, 212, 216, 220, 223, 231, 233, 237, 244, 245, 251, 251, 257, 258, 265, 278, 281, 295, 299, 300, 305, 308, 318, 325, 340, 340, 344, 350, 358, 365, 369, 372, 377, 388, 393, 393, 402, 417, 424, 438, 443, 443, 464, 468, 499, 505, 549, 552, 561, 568, 581, 594, 599, 611, 622, 627, 648, 648, 728, 728, 730, 747, 752, 753]}, "(ζ, ζ, 0)": {"ζ = 0": [0, 0, 0, 58, 60, 75, 75, 123, 126, 126, 126, 137, 140, 147, 148, 154, 167, 172, 180, 182, 182, 185, 187, 190, 190, 210, 210, 219, 229, 229, 241, 242, 243, 243, 248, 248, 252, 254, 261, 261, 267, 268, 275, 291, 302, 302, 302, 341, 346, 346, 346, 348, 353, 359, 364, 365, 365, 365, 373, 380, 383, 397, 408, 425, 425, 426, 431, 439, 444, 463, 557, 558, 558, 559, 559, 564, 564, 566, 607, 608, 611, 611, 613, 613, 652, 719, 721, 766, 776, 780], "ζ = 1/3*": [93, 93, 98, 98, 106, 120, 123, 123, 126, 128, 133, 133, 135, 140, 140, 143, 143, 147, 167, 167, 177, 177, 191, 206, 206, 218, 218, 219, 221, 224, 224, 227, 233, 233, 237, 237, 250, 258, 263, 263, 268, 268, 280, 294, 300, 301, 301, 312, 323, 335, 344, 344, 350, 358, 361, 361, 371, 372, 380, 380, 402, 402, 416, 416, 418, 418, 453, 453, 458, 458, 461, 478, 551, 560, 572, 572, 577, 577, 607, 607, 617, 617, 700, 700, 711, 711, 722, 734, 746, 756], "ζ = 1/2": [84, 84, 93, 104, 107, 109, 119, 119, 121, 123, 135, 137, 141, 143, 144, 147, 154, 167, 175, 176, 185, 187, 193, 197, 203, 208, 210, 212, 216, 220, 223, 231, 233, 237, 244, 245, 251, 251, 257, 258, 265, 278, 281, 295, 299, 300, 305, 308, 318, 325, 340, 340, 344, 350, 358, 365, 369, 372, 377, 388, 393, 393, 402, 417, 424, 438, 443, 443, 464, 468, 499, 505, 549, 552, 561, 568, 581, 594, 599, 611, 622, 627, 648, 648, 728, 728, 730, 747, 752, 753]}, "(0, 0, ζ)": {"ζ = 0": [0, 0, 0, 58, 58, 75, 75, 123, 126, 126, 126, 137, 143, 147, 147, 154, 167, 172, 180, 182, 182, 185, 185, 190, 190, 210, 210, 225, 229, 229, 241, 241, 243, 243, 248, 248, 252, 252, 261, 261, 268, 268, 291, 302, 302, 302, 341, 341, 346, 346, 346, 353, 359, 362, 364, 364, 365, 365, 373, 373, 380, 384, 408, 425, 425, 426, 426, 439, 444, 457, 557, 557, 559, 559, 564, 564, 566, 566, 607, 608, 611, 611, 613, 613, 642, 652, 753, 766, 776, 780], "ζ = 1/4*": [16, 16, 40, 47, 47, 86, 86, 108, 118, 118, 127, 133, 144, 151, 153, 153, 169, 175, 175, 178, 187, 188, 188, 192, 192, 214, 214, 220, 227, 227, 239, 239, 240, 240, 249, 249, 253, 253, 262, 262, 267, 267, 293, 300, 307, 307, 332, 332, 347, 352, 353, 353, 361, 362, 362, 364, 367, 367, 372, 372, 381, 383, 412, 425, 425, 426, 426, 431, 450, 457, 558, 558, 559, 559, 564, 564, 566, 566, 607, 608, 611, 611, 613, 613, 646, 653, 756, 766, 777, 780], "ζ = 1/2": [31, 31, 31, 31, 77, 77, 102, 102, 102, 102, 129, 129, 146, 146, 164, 164, 164, 164, 175, 175, 191, 191, 191, 191, 206, 206, 220, 220, 220, 220, 238, 238, 238, 238, 252, 252, 252, 252, 264, 264, 264, 264, 297, 297, 319, 319, 319, 319, 349, 349, 358, 358, 358, 358, 364, 364, 370, 370, 370, 370, 381, 381, 421, 421, 426, 426, 426, 426, 456, 456, 558, 558, 558, 558, 565, 565, 565, 565, 608, 608, 612, 612, 612, 612, 652, 652, 764, 764, 778, 778]}}, "density_of_states": {"bin_width_cm-1": 40, "percent_of_modes": [0, 2, 7, 10, 9, 10, 9, 7, 7, 8, 6, 3, 2, 3, 6, 4, 1, 2, 4, 1]}, "mean_frequency_cm-1": 339, "mean_frequency_by_element_cm-1": {"Co": 197, "Nb": 242, "O": 423}, "debye_temperature_of_the_mean_frequency_K": 649, "widest_gap_cm-1": 0, "zero_point_energy_meV_per_atom": 63.0, "vibrational_free_energy_meV_per_atom": {"50 K": 63, "100 K": 61, "200 K": 52, "298 K": 36, "600 K": -53, "1000 K": -226}, "vibrational_entropy_J_per_K_mol_atoms": {"50 K": 1.0, "100 K": 4.6, "200 K": 12.9, "298 K": 20.0, "600 K": 35.2, "1000 K": 47.4}, "isochoric_heat_capacity_J_per_K_mol_atoms": {"50 K": 2.6, "100 K": 8.2, "200 K": 15.8, "298 K": 19.6, "600 K": 23.3, "1000 K": 24.3}, "isochoric_specific_heat_at_298_K_J_per_g_K": 0.519, "mean_on_site_force_constant_N_per_m": {"Co": 161, "Nb": 474, "O": 197}, "rms_displacement_along_one_axis_at_298_K_Å": {"Co": 0.078, "Nb": 0.067, "O": 0.082}, "rms_displacement_along_one_axis_at_0_K_Å": {"Co": 0.042, "Nb": 0.034, "O": 0.056}, "rms_displacement_by_axis_at_298_K_Å": {"Co": {"c": 0.088, "perpendicular to c": 0.072}, "Nb": {"c": 0.062, "perpendicular to c": 0.07}, "O": {"c": 0.089, "perpendicular to c": 0.079}}}, "measured": ["Measured: highest zone-centre phonon 781 cm⁻¹ (polycrystal, 295 K, Raman)."], "structure": {"cell": {"a": 5.183, "c": 14.096}, "sites": [["Co", "4d", "1/3", "2/3", 0.0158], ["Co", "4d", "1/3", "2/3", 0.3056], ["Nb", "4c", 0, 0, 0.1415], ["O", "6f", 0.2874, 0, 0.25], ["O", "12g", 0.023, 0.3421, 0.9158]], "relaxed_in": "r²SCAN+U (U = 2.3 eV on Co)", "starting_structure": "a measured one from the Crystallography Open Database"}, "ground_state": {"method": "r²SCAN+U", "program": "dft", "energy_above_hull_meV_per_atom": 1, "magnetic_order": "antiferromagnetic"}, "notes_on_the_results": {"notes": ["The optical frequencies at Γ are without the shift of the longitudinal modes, which takes none above the highest.", "The zone's boundary is listed only where a wave doubles the cell. The softest mode there has 41% of its kinetic energy on Co, 34% on Nb and 25% on O, and moves the atoms mostly perpendicular to c.", "The spectrum has no gap wider than 6 cm⁻¹.", "The forces are those of its calculated antiferromagnetic order at 0 K."]}, "run_times": {"this_property": ["r²SCAN+U single point, 71 runs (spin-polarised): from 34 s (30 atoms, 72 k-points) to 4.7 min (60 atoms, 36 k-points) on 16 vCPUs (AMD EPYC), summing to 3.2 h.", "PBEsol+U single point, 2 runs (30 atoms, 36 k-points, spin-polarised): 15 to 33 s each on 4 vCPUs (AMD EPYC).", "PBEsol+U single point (30 atoms, 144 k-points, spin-polarised): 25 s on 16 vCPUs (Intel Xeon).", "PBEsol+U search for the lowest filling of the orbitals (30 atoms, 9 k-points, spin-polarised, light settings): 1.8 min on 4 vCPUs (Intel Xeon).", "PBEsol+U relaxation (30 atoms, 36 k-points, spin-polarised, 6 steps): 68 s on 16 vCPUs (AMD EPYC).", "PBEsol+U single point with band energies, 2 runs (30 atoms, 144 k-points, spin-polarised): 24 s (bands at 23 k-points) and 33 s (bands at 48 k-points) on 16 vCPUs (AMD EPYC).", "PBEsol+U DFPT permittivity and Born charges with their ground state (30 atoms, 54 k-points, 80-point k-mesh for the field's response in a reduced basis, spin-polarised): 9.8 min on 16 vCPUs (AMD EPYC).", "phonopy, phonon spectrum and thermal properties from given force constants (30 atoms): 28 s on 4 vCPUs (Intel Xeon).", "phonopy, phonon density of states from given force constants (30 atoms): 10 s on 4 vCPUs (Intel Xeon).", "phonopy, phonon dispersion from given force constants (30 atoms): 2 s on 4 vCPUs (Intel Xeon).", "Together these used 55 vCPU-hours."]}}